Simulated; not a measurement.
{"formula": "Cu2GaAlO4", "space_group": "P-3m1", "property": "point defect", "of": {"defect": "F on O's site", "site": ["O", "2d", "1/3", "2/3", 0.0905]}, "method": {"name": "HSE06 supercell at one k-point, with the atoms held where r²SCAN left them after a search in PBEsol, and corrected for its size", "program": "VASP 6.6.1, with our DFT code for the band gap and the permittivities, and pydefect 0.10.1 for the correction"}, "notes": ["Charges from +1 to −1 were calculated, in a supercell of 96 atoms whose images lie 10.1 Å apart. There, at one mean-value k-point, away from Γ, VASP relaxed twelve defect structures with PBEsol, and then, with r²SCAN, the best at each charge that the defect held. A relaxation stops, often at its first step in the second functional, once it is predicted to gain under 4 meV more in the first or 8 meV in the second, and that gain is counted. One that runs out of steps may have up to 50 meV left. The size correction (after Kumagai and Oba) uses a static permittivity of 6.8 to 10.7 by axis. Of two sites it is on the one that is lowest at a charge of +1, by 0.13 eV in PBEsol. Its other charges were started only there, and on another site its levels may differ.", "Only the nearest neighbours are listed, so longer bonds may be left out.", "The remaining notes are on the crystal's structure and ground state.", "r²SCAN binds monovalent Cu in oxides too weakly against divalent Cu and the metal, by about 0.1 eV for each Cu atom in our test against measurement. So it makes Cu₂O unstable against CuO and Cu, though the real one is stable.", "r²SCAN puts Cu's and Ag's filled d levels too high, so such a compound's gap is typically 0.8 to 1.5 eV too narrow, and can close."], "caution": "Some of these results are doubtful; see the notes after them.", "structure": {"cell": {"a": 2.905, "c": 11.375}, "sites": [["Cu", "2d", "1/3", "2/3", 0.2534], ["Ga", "1a", 0, 0, 0], ["Al", "1b", 0, 0, 0.5], ["O", "2d", "1/3", "2/3", 0.0905], ["O", "2d", "1/3", "2/3", 0.4167]], "relaxed_in": "r²SCAN", "starting_structure": "a calculated one from the Open Quantum Materials Database"}, "values": {"host_band_gap_eV": 2.89, "stable_charges": [1, 0], "transition_levels": [{"charges": "+1/0", "above_valence_band_eV": null, "below_conduction_band_eV": null}]}, "ground_state": {"method": "r²SCAN", "program": "our DFT code", "energy_above_hull_meV_per_atom": 10, "magnetic_order": "none"}, "notes_on_the_results": {"notes": ["VASP then ran HSE06 on three of the defect's structures and on the perfect cell, with the atoms held. Those are the states that were stable in r²SCAN or might become so, and the hybrid hasn't tested any other charge. The valence-band top is the perfect cell's highest level, moved by r²SCAN's step from its k-point to the true top, and the gap of 2.9 eV is HSE06's by our DFT code.", "A carrier is widely spread in the hybrid. In so small a cell its exchange with itself and the size correction then make its level too deep, so that isn't settled.", "As the Fermi level rises through the gap, the defect's charge goes from +1 to 0. (+1/0) isn't settled, and came out 2.78 eV above the valence-band top and 0.10 eV below the conduction-band bottom. No negative state was found to be stable in the gap (though the crossing (0/−1) lies only 0.40 eV inside the conduction band).", "Counting from the valence-band top, the study from r²SCAN's energies, in the same gap, has (+1/0) shallow, about 0.091 eV from the conduction-band bottom by a hydrogen-like model.", "At a charge of +1, it has 1 Cu at 1.90 Å and 3 Ga at 2.13 Å, where O had 1 Cu at 1.85 Å and 3 Ga at 1.97 Å. At a charge of 0, with one unpaired electron, it has 1 Cu at 1.92 Å and 3 Ga at 2.10 Å, where O had 1 Cu at 1.85 Å and 3 Ga at 1.97 Å.", "At a charge of 0 a carrier has a wide orbital, which in so small a cell gains up to 0.13 eV too much by exchange with itself, so it may be bound that much less.", "At a charge of −1 the extra electrons spread widely from each of the search's usual starting structures that settled in PBEsol, whose conduction band lies too low. So four distorted starting structures were relaxed again at a k-point where that band lies 0.70 eV higher. The lowest structure that kept those electrons localised was relaxed in r²SCAN at the usual k-point, and kept them there too.", "HSE06 often makes so wide a gap too narrow, by a few tenths of an eV or, in the widest, by over 2 eV, so levels may lie further from one edge or both than is given, and one just inside the true gap may be missed."], "on_the_method": {"known_error": "Twenty donors' levels were 0.13 eV from measured ones on average, but the eight deeper than 0.1 eV were 0.3 off and the worst 1.2."}}, "run_times": {"this_property": ["Our DFT code, r²SCAN single point (8 atoms, 128 k-points): 5 s on 4 vCPUs (AMD EPYC).", "Our DFT code, HSE06 single point with band energies (8 atoms, 128 k-points, bands at 3 k-points): 24 s on 16 vCPUs (AMD EPYC).", "Our DFT code, r²SCAN single point with band energies (8 atoms, 300 k-points, bands at 4 k-points): 7 s on 4 vCPUs (AMD EPYC).", "Our DFT code, r²SCAN DFPT Γ-point phonons, permittivity and Born charges with their ground state (8 atoms, 225 k-points, further k-points of its own for the field's response): 20 s on 16 vCPUs (AMD EPYC).", "pydefect, finite-size charge corrections, 14 runs: 2 to 3 s each on 4 vCPUs (AMD EPYC), summing to 40 s.", "Its runs, timed or not, include those on the perfect crystal, and the semilocal search for the defect's structures."]}}